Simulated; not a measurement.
{"formula": "KCl", "space_group": "Fm-3m", "property": "relaxed structure and ground state", "method": {"name": "LDA", "program": "dft", "in_general": "The crystal is relaxed with density functional theory in a plane-wave PAW code, using LDA, the local density approximation, with spin. DFT starts from a learned potential's guess (PET-MAD or PET-OMat) where that lies near the starting structure, and from the starting structure too where the guess goes far. A few collinear magnetic orders are tried wherever a moment survives, and the relaxation keeps the starting symmetry unless such an order lowers it. All this is at 0 K, for perfectly ordered crystals, without zero-point energy, spin–orbit coupling, a Hubbard U or long-range dispersion forces.", "caveats": ["Its PAW files were made for PBE, and in tests two programs' LDA formation energies typically differed by 0.01 eV per atom, and by 0.02 in oxides."]}, "values": {"volume_Å3_per_atom": 28.05, "density_g_per_cm3": 2.21, "formation_energy_eV_per_atom": -2.139, "band_gap_eV": 5.11, "least_direct_gap_eV": 5.11, "magnetic_order": "none"}, "structure": {"cell": {"a": 6.076}, "sites": [["K", "4a", 0, 0, 0], ["Cl", "4b", 0.5, 0.5, 0.5]], "relaxed_in": "LDA", "starting_structure": "a measured one from the Crystallography Open Database", "before_relaxation": {"space_group": "Fm-3m", "cell": {"a": 6.288}, "sites": [["K", "4a", 0, 0, 0], ["Cl", "4b", 0.5, 0.5, 0.5]]}}, "measured": ["Measured at 298 K: a = 6.288 Å (Walker et al., American Mineralogist 89, 204, 2004; COD 9003112). The relaxed volume is 9.8% smaller."], "notes_on_the_results": {"notes": ["Relaxed KCl: space group Fm-3m, 2 atoms in the primitive cell, 28.05 Å³ per atom, 2.21 g/cm³", "Neighbours: K has 6 Cl at 3.04 Å [KCl₆ octahedron]. Cl has 6 K at 3.04 Å.", "Formation energy: −2.139 eV per atom, from bcc K (space group Im-3m) and Cl₂ molecules.", "Magnetism: no moments survive from a start with parallel spins.", "Band gap (LDA): 5.11 eV, direct, at Γ."]}, "run_times": {"this_calculation": ["LDA single point, 2 runs (2 atoms): 1 s (6×6×6 k-mesh, spin-polarised) and 1 s (9×9×9 k-mesh) on 4 vCPUs (Intel Xeon).", "LDA relaxation (2 atoms, 6×6×6 k-mesh, 5 steps): 4 s on 4 vCPUs (Intel Xeon).", "LDA single point with band energies, 2 runs (2 atoms, 6×6×6 k-mesh): 1 s (bands at 2 k-points) and 4 s (bands at 45 k-points) on 4 vCPUs (Intel Xeon).", "Together these used 44 vCPU-seconds."]}}